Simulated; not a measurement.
{"formula": "K3LiMo2O8", "space_group": "P-3m1", "property": "refractive index and optical absorption", "method": {"name": "r²SCAN by independent particles, moved to HSE06's gap, without excitons, local fields, phonons or spin–orbit coupling", "program": "dft", "known_error": "In our tests on 54 crystals with direct gaps over 1.2 eV, it missed the refractive index measured below the gap by 3% on average, while Abbe numbers were about a quarter too high, and absorption near the edge was often only half the measured."}, "notes": ["The onsets share the error of HSE06's gap. In our tests on 35 oxides of early transition metals to which it gave over 4 eV, HSE06's gap was always wider than the measured one, mostly an edge of absorption, by 1.0 eV on average.", "Coordinates of k are in the reciprocal axes of the conventional cell.", "The remaining notes are on the crystal's structure and ground state.", "In a wide-gap oxide of Ti, V, Nb, Ta, Mo or W, the gap in r²SCAN is typically 0 to 15% below the measured edge of absorption, by our tests."], "values": {"refractive_index_at_long_wavelengths": 1.81, "electronic_permittivity": 3.28, "refractive_index_at_589_nm": 1.85, "refractive_index_at_589_nm_by_polarisation": {"across c": 1.83, "along c": 1.87}, "birefringence_at_long_wavelengths": 0.04, "birefringence_at_589_nm": 0.042, "abbe_number": 34, "onset_of_direct_absorption_at_1_per_μm_eV": 6.01, "onset_above_band_gap_eV": 0.06, "onset_of_direct_absorption_at_10_per_μm_eV": 6.11, "direct_absorption_at_589_nm_per_μm": 0, "efficiency_of_an_ideal_solar_cell_0.5_μm_thick_by_direct_absorption_percent": 0.0}, "structure": {"cell": {"a": 5.85, "c": 7.508}, "sites": [["K", "1a", 0, 0, 0], ["K", "2d", "1/3", "2/3", 0.3473], ["Li", "1b", 0, 0, 0.5], ["Mo", "2d", "1/3", "2/3", 0.7754], ["O", "2d", "1/3", "2/3", 0.0095], ["O", "6i", 0.1708, 0.8292, 0.6877]], "relaxed_in": "r²SCAN", "starting_structure": "a calculated one from the Alexandria database"}, "ground_state": {"method": "r²SCAN", "program": "dft", "energy_above_hull_meV_per_atom": 26, "magnetic_order": "none"}, "notes_on_the_results": {"notes": ["Every transition is moved up by 1.10 eV, which makes the least direct gap 6.01 eV, as in HSE06. The band gap in HSE06 is 5.95 eV, and without phonons nothing is absorbed between the two.", "The transition across r²SCAN's least direct gap, at a point near k = (0.4, 0, 0.17), is weak: its Kane energy 2|p|²/m is 0.06 eV, as a mean over polarisations (0.09 across c and 0.00 along c). The first transition at that point whose mean Kane energy is 1 eV or more lies 0.21 eV higher.", "The polarisations' onsets lie close together: their spread, from where one reaches 1 per μm to where all do, is 0.06 eV.", "Up to 13 eV, the mean ε₂, smoothed by 0.1 eV, has peaks of 7.2 at 6.3 eV, 5.4 at 8.4 eV, 5.1 at 9.3 eV and 4.3 at 11.3 eV."]}, "run_times": {"this_property": ["HSE06 single point with band energies (14 atoms, 36 k-points, bands at 5 k-points): 9 s on 16 vCPUs (AMD EPYC).", "r²SCAN single point with independent-particle optics (14 atoms, 100 k-points, 110 bands, k·p interpolation between the k-points): 58 s on 4 vCPUs (Intel Xeon).", "r²SCAN single point with independent-particle optics (14 atoms, 100 k-points, 1 k-point for the optics, 39 empty bands): 20 s on 4 vCPUs (Intel Xeon).", "Together these used 7.6 vCPU-minutes."]}}